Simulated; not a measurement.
{"formula": "K2SrZn2H8", "space_group": "R-3m", "property": "refractive index and optical absorption", "method": {"name": "r²SCAN by independent particles, moved to HSE06's gap, without excitons, local fields, phonons or spin–orbit coupling", "program": "dft", "known_error": "In our tests on 54 crystals with direct gaps over 1.2 eV, it missed the refractive index measured below the gap by 3% on average, while Abbe numbers were about a quarter too high, and absorption near the edge was often only half the measured."}, "notes": ["Coordinates of k are in the reciprocal axes of the conventional cell.", "The remaining notes are on the crystal's structure and ground state.", "The gap in r²SCAN is typically 20 to 30% too narrow, by our tests."], "structure": {"cell": {"a": 5.408, "c": 21.438}, "sites": [["K", "6c", 0, 0, 0.2032], ["Sr", "3a", 0, 0, 0], ["Zn", "6c", 0, 0, 0.4019], ["H", "6c", 0, 0, 0.3258], ["H", "18h", 0.1654, 0.8346, 0.573]], "relaxed_in": "r²SCAN", "starting_structure": "a calculated one, made by putting other elements into a structure from the Materials Project or the Crystallography Open Database and relaxing it with the learned potential PET-OMat"}, "values": {"refractive_index_at_long_wavelengths": 1.83, "electronic_permittivity": 3.35, "refractive_index_at_589_nm": 1.88, "refractive_index_at_589_nm_by_polarisation": {"across c": 1.9, "along c": 1.85}, "birefringence_at_long_wavelengths": 0.034, "birefringence_at_589_nm": 0.044, "abbe_number": 22, "onset_of_direct_absorption_at_1_per_μm_eV": 5.16, "onset_above_band_gap_eV": 0.2, "onset_of_direct_absorption_at_10_per_μm_eV": 5.19, "direct_absorption_at_589_nm_per_μm": 0, "efficiency_of_an_ideal_solar_cell_0.5_μm_thick_by_direct_absorption_percent": 0.0}, "ground_state": {"method": "r²SCAN", "program": "dft", "energy_above_hull_meV_per_atom": 10, "magnetic_order": "none"}, "notes_on_the_results": {"notes": ["Every transition is moved up by 0.63 eV, which makes the least direct gap 5.16 eV, as in HSE06. The band gap in HSE06 is 4.95 eV, and without phonons nothing is absorbed between the two.", "The transition across r²SCAN's least direct gap, at a point near k = (0.33, 0.34, 0.05), is allowed: its Kane energy 2|p|²/m is 1.56 eV, as a mean over polarisations (2.3 across c and 0.02 along c).", "The polarisations' onsets lie close together: their spread, from where one reaches 1 per μm to where all do, is 0.04 eV.", "Up to 12 eV, the mean ε₂, smoothed by 0.1 eV, has peaks of 5.8 at 5.4 eV, 5.1 at 6.0 eV, 4.5 at 6.9 eV and 5.0 at 7.5 eV.", "The onsets share the error of HSE06's gap. In our tests on crystals other than halides to which it gave 4 to 6 eV, HSE06 missed 14 measured band gaps by 0.4 eV on average, nearly always too narrow, and 28 edges of absorption by as much, either way."]}, "run_times": {"this_property": ["HSE06 single point with band energies (13 atoms, 36 k-points, bands at 6 k-points): 10 s on 16 vCPUs (Intel Xeon).", "r²SCAN single point with independent-particle optics (13 atoms, 108 k-points, 75 bands, k·p interpolation between the k-points): 22 s on 4 vCPUs (AMD EPYC).", "r²SCAN single point with independent-particle optics (13 atoms, 108 k-points, 1 k-point for the optics, 30 empty bands): 8 s on 4 vCPUs (AMD EPYC).", "Together these used 4.7 vCPU-minutes."]}}